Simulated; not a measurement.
{"formula": "MgNbCo2", "space_group": "P4/mmm", "property": "Bader charges", "method": {"name": "r²SCAN, with Bader's analysis of the density", "program": "our DFT code", "known_error": "In our tests on over 100 crystals, our DFT code's and VASP's mean charges of an element differed by 0.01 e in the median, and by about 0.3 e at most, in perchlorates, where our DFT code's match a calculation with all the electrons."}, "notes": ["A Bader charge is not an oxidation state: in a salt it's usually smaller, and in an alloy it also counts how the atoms share the space.", "Our own script averages the atoms' charges, and gives any maximum of the density on a bond between two like atoms of a non-metal or metalloid to those atoms.", "Electrons between the atoms, as in an electride, count as an atom's unless the density has a maximum there.", "The remaining notes are on the crystal's structure and ground state.", "r²SCAN puts the magnetic metals Cr, Fe and Co too low in energy beside many of their compounds, so one that has been made can seem unstable, most of all where that element is among its competing phases.", "r²SCAN can give a metal moments that are too large, or that the real one lacks, and can choose the wrong order."], "structure": {"cell": {"a": 3.063, "c": 6.264}, "sites": [["Mg", "1a", 0, 0, 0], ["Nb", "1b", 0, 0, 0.5], ["Co", "2h", 0.5, 0.5, 0.2787]], "relaxed_in": "r²SCAN", "starting_structure": "a calculated one from the Alexandria database"}, "values": {"mean_charges_e": {"Mg": 1.55, "Nb": 0.91, "Co": -1.23}, "mean_basin_volumes_Å3": {"Mg": 5.8, "Nb": 14.2, "Co": 19.4}}, "ground_state": {"method": "r²SCAN", "program": "our DFT code", "energy_above_hull_meV_per_atom": 32, "magnetic_order": "antiferromagnetic"}, "notes_on_the_results": {"notes": ["The remaining notes are on the crystal's structure and ground state.", "Another structure of this formula, one built by analogy with a form of NbCo₂Zn, in space group Fm-3m, lies 20 meV per atom below the crystal."]}, "run_times": {"this_property": ["Our DFT code, r²SCAN single point with Bader charges (8 atoms, 768 k-points, spin-polarised): 80 s on 4 vCPUs (Intel Xeon)."]}}